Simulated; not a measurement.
{"formula": "Co4Ga", "space_group": "I4/m", "property": "orbital make-up of the electronic states", "method": {"name": "r²SCAN, with Löwdin's projections of the states", "program": "our DFT code", "known_error": "In our tests on 61 crystals, our DFT code and VASP agreed within 0.05 eV on a centre and 1 point on a share nine times in ten, but another choice of orbitals often changes a share by 10 to 60% of itself, and typically moves a centre by 0.1 eV, or by 0.3 for an early metal's d and 0.7 for a metal's p."}, "notes": ["Our DFT code projects the states on free atoms' orbitals, made orthogonal by Löwdin's method, and our own script averages over energy, so counts and shares are approximate.", "A shell's centre is the mean energy of the middle 80% of its filled states, over all its element's atoms, and its marks are the means around their 10% and 90% points. Its count includes its share of the bonds, so a formally empty shell has one too.", "Energies are from the Fermi level, and states are counted down to −12 eV, or −17 for Ga 4s and Ga 4p. A shell may have gaps between its marks, so its centre is a mean and needn't be a level. Weight in a distant band can pull a mark far out, and the centre too.", "Densities of states are of both spins, and are converged to about 5%, except beside narrow peaks and in dips. Those at the Fermi level are averaged over about 0.1 eV, so beside a steep edge they take in its tail.", "The rest of the states lies in shells that aren't named, such as most elements' outer s, or in no orbital, as between the atoms. Most metals' empty p shells aren't projected on, so their neighbours' counts and shares take in part of that weight.", "The remaining notes are on the crystal's structure and ground state.", "r²SCAN puts the magnetic metals Cr, Fe and Co too low in energy beside many of their compounds, so one that has been made can seem unstable, most of all where that element is among its competing phases.", "r²SCAN can give a metal moments that are too large, or that the real one lacks, and can choose the wrong order."], "values": {"filled_shells": {"Co 3d": {"electrons_per_atom": 7.8, "centre_eV": -2.73, "lower_mark_eV": -4.7, "upper_mark_eV": -0.8}, "Ga 4s": {"electrons_per_atom": 1.3, "centre_eV": -8.03, "lower_mark_eV": -10.0, "upper_mark_eV": -3.4}, "Ga 4p": {"electrons_per_atom": 2.8, "centre_eV": -4.37, "lower_mark_eV": -7.1, "upper_mark_eV": -1.4}}, "states_at_the_fermi_level_per_eV_per_atom": 0.68, "mean_states_per_eV_per_atom_in_ranges_from_the_fermi_level": {"−1.5 to 0 eV": 0.98, "−0.3 to 0 eV": 0.69, "0 to 0.3 eV": 0.64, "0 to 1.5 eV": 0.92}, "shares_at_the_fermi_level_percent": {"Co 3d": 85, "Ga 4p": 7, "Ga 4s": 2, "the rest": 7}, "states_at_the_fermi_level_per_eV_per_atom_of_its_element": {"Co 3d": 0.72, "Ga 4s": 0.052, "Ga 4p": 0.22}}, "structure": {"cell": {"a": 5.612, "c": 3.616}, "sites": [["Co", "8h", 0.1959, 0.4032, 0], ["Ga", "2a", 0, 0, 0]], "relaxed_in": "r²SCAN", "starting_structure": "a guess, made by putting other elements into a known structure and scaling its cell"}, "ground_state": {"method": "r²SCAN", "program": "our DFT code", "energy_above_hull_meV_per_atom": 44, "magnetic_order": "ferromagnetic"}, "notes_on_the_results": {"notes": ["Within 1.5 eV of the Fermi level the density of states, per eV and atom and averaged over about 0.1 eV, is highest (1.52) at the lower end of that range. Within 1.5 eV of the Fermi level it is lowest (0.61) at +0.25 eV."]}, "run_times": {"this_property": ["Our DFT code, r²SCAN single point with density of states (5 atoms, 12×12×12 k-mesh, 22×22×22 k-mesh for the density of states, spin-polarised): 67 s on 16 vCPUs (AMD EPYC)."]}}